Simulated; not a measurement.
{"formula": "Ag2PuBr8", "space_group": "C2/m", "property": "altermagnetism and spin splitting", "method": {"name": "r²SCAN+rVV10", "program": "dft", "known_error": "Its classing of a given order agreed with a second analysis for all 137 antiferromagnets in our tests, so it is as sure as the calculated order and structure."}, "notes": ["These values belong to the calculated collinear order, which may well not be the real one, and another order would have others.", "The values leave out spin–orbit coupling.", "The remaining notes are on the crystal's structure and ground state.", "A partly filled 5f shell has several states in r²SCAN, and a calculation can end in one that is up to 0.1 eV per atom above the lowest, with another gap and another ranking of the magnetic orders.", "The moments on plutonium are the spins alone, without the orbital moment, which opposes the spin and is usually as large or larger. The real moments on plutonium, and their order, may be quite different, or they may vanish. With five 5f electrons plutonium's real moment is about 1 μB at most, and with six it is zero, so a larger spin here doesn't mean a larger real moment.", "r²SCAN puts the filled 5f levels of plutonium too high and the empty ones too low, so the real gap may be much wider than r²SCAN's, as it was by 1.5 to 2 eV in our tests of three dioxides.", "r²SCAN+rVV10 can choose the wrong magnetic order, or give one to a crystal that really has none."], "caution": "The crystal's structure or ground state is in some doubt; see the notes after the results.", "values": {"is_altermagnet": false, "largest_spin_moment_within_a_sphere_μB": 4.08}, "structure": {"cell": {"a": 10.807, "b": 10.578, "c": 6.885, "beta": 111.67}, "sites": [["Ag", "4i", 0.1458, 0, 0.6022], ["Pu", "2a", 0, 0, 0], ["Br", "4i", 0.2533, 0, 0.3201], ["Br", "4i", 0.4249, 0, 0.8249], ["Br", "8j", 0.0793, 0.1899, 0.7962]], "relaxed_in": "r²SCAN+rVV10", "starting_structure": "a calculated one from the Alexandria database"}, "ground_state": {"method": "r²SCAN+rVV10", "program": "dft", "energy_above_hull_meV_per_atom": 59, "magnetic_order": "antiferromagnetic", "kind_of_order_is_decided_in_this_method": false}, "notes_on_the_results": {"notes": ["In the calculated order, spins are parallel out to 6.88 Å, and opposed in all of the Pu–Pu pairs at 7.56 Å and in all at 8.78 Å. The real crystal's pattern can be another.", "It isn't an altermagnet, since a translation takes one spin's atoms to the other's, which makes the two spins' bands the same at every k-point. None of the orders that were searched is one.", "The remaining notes are on the crystal's structure and ground state.", "The magnetic order is undecided, since the lowest states are too close to rank with confidence."]}}